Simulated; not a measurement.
{"title": "On CaF₂(111), one Ca atom takes 2 C₂H₅ in exchange for the surface's halide", "sort": "ligand exchange", "process": "A model of a step in thermal atomic layer etching. Materials and reagents are varied systematically, so this pair needn't be a known or workable etch.", "surface": "CaF₂(111). The reacting atom is one of the top Ca atoms, chosen for its low coordination. It starts with 7 F as neighbours, of which no F is terminal.", "notation": "Each energy is that of its equation's right side less the left, so it's negative where energy is released. What isn't in square brackets is a gas.", "series": [{"series": "On fluorides and fluorinated surfaces, a metal atom takes 2 C₂H₅ in exchange for the surface's halide", "what_changes": "the surface", "here": "CaF₂(111)"}, {"series": "On the (111) face of a fluorite difluoride, a metal atom takes 2 C₂H₅ in exchange for the surface's halide", "what_changes": "the compound", "here": "CaF₂"}, {"series": "On CaF₂(111), one Ca atom takes 2 of an anionic ligand in exchange for the surface's halide", "what_changes": "the ligand", "here": "C₂H₅"}, {"series": "On CaF₂(111), one Ca atom takes one C₂H₅ after another", "what_changes": "their number", "here": 2}, {"series": "On fluorides and fluorinated surfaces, a metal atom takes as many C₂H₅ as its valence", "what_changes": "the surface", "here": "CaF₂(111)"}], "method": {"slab": "The slab was cut from the crystal, at r²SCAN+rVV10's lattice, as a stoichiometric and nonpolar one whose ending the learned potential PET-MAD chose. Both its sides were relaxed in r²SCAN+rVV10 before its lowest atoms were held. For this record DFT relaxed all but the 24 held atoms of the slab's 108 (Ca₃₆F₇₂), in a periodic cell of 13.27 by 13.27 Å at 60° (1.52 nm²) that is 27.5 Å high.", "dft": "Plane-wave PAW DFT in our DFT code, with a cutoff of 570 eV (around which the plane waves fade out), the Γ point alone, Gaussian smearing of 0.02 eV and a dipole correction. Each gas is one molecule in a box, at the same cutoff. Structures were converged on r²SCAN+rVV10's own forces, to 0.03 eV/Å unless a doubt says otherwise, by our optimiser, in which a learned potential only chooses the next point. Each energy is then a single point with a search for lower electronic states, magnetic ones included. The values in HSE06-D3(BJ), rev-vdW-DF2, RPBE and ωB97M-V are such single points on r²SCAN+rVV10's structures, and not those methods' own minima or saddles. RPBE has no dispersion term, so can put a state that dispersion binds, as it does a large adsorbed molecule, far too high.", "search": "Each changed surface was searched with the potential PET-MAD-S 1.6, learned from r²SCAN without spin, with D3(BJ) added, in 144 to 480 relaxations from random starts, short hot dynamics, ligands placed anew and hops of anions. Only forms in which every ligand is whole and bonded to the reacting atom, and no other metal atom has moved by over 1.6 Å, were counted. Those counts include a deeper search, from new starts and with more moves of anions, for the surface with 2 C₂H₅ on its Ca atom and 2 F fewer and the surface without its Ca atom and 2 F. The vacancy was also searched without the limit on moves, which gained 0.1 eV at most. Molecules' shapes and spins were searched with the learned potential OrbMol-v2. DFT relaxed the lowest one or few of each, and its own lowest is given. A lower form may exist.", "crystal": "The bulk crystal is CaF₂ in the space group Fm-3m, relaxed in r²SCAN+rVV10, with a 7×7×7 mesh of k-points."}, "known_errors": ["This sort missed our check against the temperatures at which chlorosilanes and TiCl₄ begin to etch fluoride powders, which tests only an order. Over 17 cases, the energy of an atom's whole removal from one flat face in r²SCAN+rVV10 put 28 of 38 like pairs (74%) in the measured order, where the mark was 75% and chance gives 50%. Those cases rest on seven slabs, and no other ligand or sort of surface was tested.", "A search with twice the effort and another seed led DFT to a form of one of the changed surfaces over 0.1 eV lower in 11 of 46 repeated cases (by up to 1.33 eV). Those repeats were made without any deeper search. On halides, slabs with 1.5 to 2.1 times the atoms changed 12 cases' energies by 0.076 eV on average (2.1% of their mean size), and by at most 0.22. VASP, on the same structures and where it found the same total moments, changed 26 cases' energies by 0.035 eV on average (1.3% of their mean size), and by at most 0.18. A finer k-mesh changed 24 cases' energies by 0.007 eV on average (0.2% of their mean size), and by at most 0.08.", "With two or more ligands on the atom, one search alone can miss a far lower form. ", "Molecules and crystals passed our check of the changes between like cases, against measured or tabulated enthalpies, which include the vibrations that these energies lack. r²SCAN+rVV10's mean errors, with their shares of the enthalpies' mean size, were 0.17 eV (5%) for 19 sublimations of halides, 0.10 eV (9%) for 13 gaseous dimers and adducts, 0.31 eV (33%) for 9 gas reactions that each exchange two to four F for Cl (half of it from InF₃ alone) and 0.33 eV (35%) for 4 reactions that form gaseous acetylacetonates. In the first two groups its values mostly lie above the enthalpies. On r²SCAN+rVV10's structures the four shares were 4, 8, 50 and 52% in HSE06-D3(BJ); 11, 10, 39 and 46% in rev-vdW-DF2; 43, 42, 41 and 53% in RPBE; 4, 5, 35 and 24% in ωB97M-V.", "Energies are electronic ones, extrapolated to no smearing, with no zero-point, thermal or entropy terms and no spin–orbit coupling. They hold for this slab and coverage, and the slab's size wasn't varied for this case.", "These are differences between minima. No barrier was calculated, nor any decomposition of the ligands, and each gas is the one written molecule, though some would condense or form larger ones."], "values": [{"quantity": "energy to take up the last ligand from its acid", "definition": "[the surface with 1 C₂H₅ on its Ca atom and 1 F fewer] + C₂H₆ → [the surface with 2 C₂H₅ on its Ca atom and 2 F fewer] + HF", "eV": {"r²SCAN+rVV10": 3.35, "HSE06-D3(BJ)": 3.19, "rev-vdW-DF2": 3.3, "RPBE": 3.62, "ωB97M-V": 3.29}, "agreement": "The 4 methods with dispersion agree on the sign, and span 0.16 eV, or 5% of r²SCAN+rVV10's value. RPBE, without dispersion, has the same sign as r²SCAN+rVV10."}, {"quantity": "energy for the atom to leave with its ligands", "definition": "[the surface with 2 C₂H₅ on its Ca atom and 2 F fewer] → [the surface without its Ca atom and 2 F] + Ca(C₂H₅)₂", "eV": {"r²SCAN+rVV10": 5.66, "HSE06-D3(BJ)": 5.71, "rev-vdW-DF2": 5.03, "RPBE": 3.34, "ωB97M-V": 5.81}, "agreement": "The 4 methods with dispersion agree on the sign, and span 0.78 eV, or 14% of r²SCAN+rVV10's value. RPBE, without dispersion, has the same sign as r²SCAN+rVV10."}, {"quantity": "energy for the atom to leave as its plain halide", "definition": "[the starting surface] → [the surface without its Ca atom and 2 F] + CaF₂", "eV": {"r²SCAN+rVV10": 6.55, "HSE06-D3(BJ)": 6.46, "rev-vdW-DF2": 5.92, "RPBE": 4.75, "ωB97M-V": 6.66}, "agreement": "The 4 methods with dispersion agree on the sign, and span 0.74 eV, or 11% of r²SCAN+rVV10's value. RPBE, without dispersion, has the same sign as r²SCAN+rVV10."}, {"quantity": "energy of the whole removal from this site", "definition": "[the starting surface] + 2 C₂H₆ → [the surface without its Ca atom and 2 F] + Ca(C₂H₅)₂ + 2 HF", "eV": {"r²SCAN+rVV10": 12.35, "HSE06-D3(BJ)": 12.09, "rev-vdW-DF2": 11.62, "RPBE": 10.51, "ωB97M-V": 12.39}, "agreement": "The 4 methods with dispersion agree on the sign, and span 0.77 eV, or 6% of r²SCAN+rVV10's value. RPBE, without dispersion, has the same sign as r²SCAN+rVV10."}, {"quantity": "energy of the whole removal from the bulk crystal", "definition": "[one Ca atom's share of the bulk crystal] + 2 C₂H₆ → Ca(C₂H₅)₂ + 2 HF", "eV": {"r²SCAN+rVV10": 10.42, "HSE06-D3(BJ)": 10.2, "rev-vdW-DF2": 9.83, "RPBE": 8.96, "ωB97M-V": 10.33}, "agreement": "The 4 methods with dispersion agree on the sign, and span 0.59 eV, or 6% of r²SCAN+rVV10's value. RPBE, without dispersion, has the same sign as r²SCAN+rVV10."}, {"quantity": "energy to take up the last ligand from another reagent", "definition": "[the surface with 1 C₂H₅ on its Ca atom and 1 F fewer] + Zn(C₂H₅)₂ → [the surface with 2 C₂H₅ on its Ca atom and 2 F fewer] + ZnF(C₂H₅)", "eV": {"r²SCAN+rVV10": 2.03, "HSE06-D3(BJ)": 1.97, "rev-vdW-DF2": 2.03, "RPBE": 2.34, "ωB97M-V": 2.03}, "agreement": "The 4 methods with dispersion agree on the sign, and span 0.06 eV, or 3% of r²SCAN+rVV10's value. RPBE, without dispersion, has the same sign as r²SCAN+rVV10."}, {"quantity": "energy of the whole removal from this site by that reagent", "definition": "[the starting surface] + 2 Zn(C₂H₅)₂ → [the surface without its Ca atom and 2 F] + Ca(C₂H₅)₂ + 2 ZnF(C₂H₅)", "eV": {"r²SCAN+rVV10": 9.71, "HSE06-D3(BJ)": 9.65, "rev-vdW-DF2": 9.09, "RPBE": 7.95, "ωB97M-V": 9.87}, "agreement": "The 4 methods with dispersion agree on the sign, and span 0.78 eV, or 8% of r²SCAN+rVV10's value. RPBE, without dispersion, has the same sign as r²SCAN+rVV10."}], "notes": ["In the search for the surface with 2 C₂H₅ on its Ca atom and 2 F fewer, the learned potential met a form 2.68 eV below its own lowest, in which a ligand broke up or bonded to another atom than a metal's, and which DFT didn't calculate. That potential is unreliable where electrons pass to such a metal: it put a hydride on ZrF₄ 2.2 eV lower with its H moved to an F, which in r²SCAN+rVV10 is 2.7 eV higher.", "With 2 C₂H₅, a form with a ligand on a neighbouring atom may lie lower."], "states": {"about": "All of these are r²SCAN+rVV10's, unless a key names another method. An atom's number is its place in the cell, and a bonded neighbour is any atom within about 1.3 times the sum of the covalent radii. A slab's gap and edges are those of the whole thin slab at its k-points, surface states and underside included, so they aren't the material's own. Where a molecule has no bound empty level, its LUMO is a state of its box. The dipole is the whole cell's, and is positive where its positive end is on top. Numbers differ from state to state. Positions are those of the reacting atom, its ligands and their bonded neighbours, or of the atoms around a vacancy, with the vacuum along +z.", "each": [{"state": "the starting surface", "formula": "Ca₃₆F₇₂", "bonded_neighbours_Å": {"Ca16": "F64 2.33, F96 2.35, F65 2.35, F86 2.35, F84 2.35, F67 2.35, F87 2.35"}, "bonds_that_tie_it_to_the_surface_Å": {"Ca16": [2.33, 2.35, 2.35, 2.35, 2.35, 2.35, 2.35]}, "bader_charges_e": {"Ca16": 1.7}, "gap_eV": {"r²SCAN+rVV10": 7.54, "HSE06-D3(BJ)": 8.63}, "band_edges_from_the_vacuum_eV": {"r²SCAN+rVV10": {"highest_filled": -8.5, "lowest_empty": -0.96}, "HSE06-D3(BJ)": {"highest_filled": -9.56, "lowest_empty": -0.93}}, "dipole_e_Å": 0.03, "positions_Å": "Ca16 9.95 9.58 13.05; F64 9.95 9.58 10.71; F65 7.74 9.58 12.25; F67 11.06 7.66 12.26; F84 11.06 11.49 12.26; F86 8.85 7.66 13.84; F87 12.16 9.58 13.84; F96 8.85 11.49 13.85"}, {"state": "the surface with 1 C₂H₅ on its Ca atom and 1 F fewer", "formula": "Ca₃₆C₂H₅F₇₁", "other_starts_relaxed_by_dft_lie_higher_by_eV": [0.03, 0.03, 0.03], "bonded_neighbours_Å": {"Ca16": "F65 2.33, F64 2.34, F84 2.34, F87 2.35, F67 2.35, F86 2.36, C108 2.73"}, "bonds_that_tie_it_to_the_surface_Å": {"Ca16": [2.33, 2.34, 2.34, 2.35, 2.35, 2.36]}, "ligands'_bonds_to_metal_atoms_Å": ["C₂H₅: C108–Ca16 2.73, C108–Ca33 2.68, C108–Ca36 2.74"], "rise_from_its_starting_place_Å": 0.01, "bader_charges_e": {"Ca16": 1.68, "C108": -0.52, "sum over the ligands": -0.77}, "gap_eV": {"r²SCAN+rVV10": 4.01, "HSE06-D3(BJ)": 4.61}, "dipole_e_Å": -0.01}, {"state": "the surface with 2 C₂H₅ on its Ca atom and 2 F fewer", "formula": "Ca₃₆C₄H₁₀F₇₀", "other_starts_relaxed_by_dft_lie_higher_by_eV": [0.0, 0.0, 0.0], "bonded_neighbours_Å": {"Ca16": "F84 2.33, F67 2.34, F65 2.34, F64 2.36, F86 2.36, C114 2.76, C107 2.77"}, "bonds_that_tie_it_to_the_surface_Å": {"Ca16": [2.33, 2.34, 2.34, 2.36, 2.36]}, "ligands'_bonds_to_metal_atoms_Å": ["C₂H₅: C107–Ca16 2.77, C107–Ca24 2.71, C107–Ca34 2.67", "C₂H₅: C114–Ca16 2.76, C114–Ca33 2.68, C114–Ca36 2.70"], "rise_from_its_starting_place_Å": 0.04, "bader_charges_e": {"Ca16": 1.66, "C107": -0.52, "C114": -0.52, "sum over the ligands": -1.54}, "gap_eV": {"r²SCAN+rVV10": 4.0, "HSE06-D3(BJ)": 4.59}, "band_edges_from_the_vacuum_eV": {"r²SCAN+rVV10": {"highest_filled": -5.0, "lowest_empty": -1.0}, "HSE06-D3(BJ)": {"highest_filled": -5.57, "lowest_empty": -0.98}}, "dipole_e_Å": -0.04, "positions_Å": "Ca16 9.95 9.57 13.08; Ca24 13.27 7.65 13.05; Ca33 9.97 13.43 13.04; Ca34 13.28 11.51 13.04; Ca36 6.63 11.49 13.06; F64 9.95 9.57 10.73; F65 7.75 9.59 12.28; F67 11.07 7.68 12.28; F84 11.04 11.47 12.28; F86 8.83 7.63 13.83; C107 12.25 9.62 14.61; C108 11.63 8.61 15.61; H109 11.93 10.62 14.97; H110 13.34 9.63 14.84; H111 11.97 7.58 15.43; H112 10.54 8.56 15.53; H113 11.85 8.82 16.66; C114 8.84 11.57 14.62; C115 8.15 10.61 15.60; H116 8.48 12.59 14.89; H117 9.90 11.62 14.92; H118 8.43 9.56 15.44; H119 7.05 10.62 15.51; H120 8.36 10.81 16.66"}, {"state": "C₂H₆", "formula": "C₂H₆", "bonded_neighbours_Å": {"H1": "C2 1.09"}, "bader_charges_e": {"H1": -0.02, "C2": 0.06}}, {"state": "HF", "formula": "HF", "bonded_neighbours_Å": {"H1": "F2 0.92"}, "bader_charges_e": {"H1": 0.72, "F2": -0.72}}, {"state": "the surface without its Ca atom and 2 F", "formula": "Ca₃₅F₇₀", "other_starts_relaxed_by_dft_lie_higher_by_eV": [0.26, 0.45], "bonded_neighbours_Å": {"F64": "Ca30 2.25, Ca35 2.25, Ca14 2.38", "F63": "Ca14 2.24, Ca31 2.25, Ca15 2.25", "F66": "Ca21 2.21, Ca23 2.29, Ca15 2.33", "F83": "Ca32 2.21, Ca33 2.29, Ca31 2.33", "F93": "Ca33 2.21, Ca23 2.21", "Ca23": "F93 2.21, F66 2.29, F84 2.37, F37 2.38, F44 2.39, F48 2.43, F86 2.49", "Ca33": "F93 2.21, F83 2.29, F85 2.37, F72 2.38, F44 2.39, F70 2.43, F92 2.49", "Ca35": "F71 2.22, F64 2.25, F74 2.26, F87 2.30, F78 2.31, F90 2.33"}, "gap_eV": {"r²SCAN+rVV10": 6.36, "HSE06-D3(BJ)": 7.39}, "dipole_e_Å": 0.2, "positions_Å": "Ca23 -0.04 7.70 13.10; Ca33 -0.04 11.45 13.10; Ca35 6.43 11.42 12.96; F63 9.95 9.58 10.56; F64 7.56 9.57 12.35; F66 -2.18 7.48 12.32; F83 -2.18 11.68 12.31; F93 -0.58 9.58 14.14"}, {"state": "Ca(C₂H₅)₂", "formula": "CaC₄H₁₀", "other_starts_relaxed_by_dft_lie_higher_by_eV": [0.0], "bonded_neighbours_Å": {"Ca1": "C9 2.34, C2 2.34, C10 2.64, C3 2.64, H13 2.54"}, "bader_charges_e": {"Ca1": 1.47, "C2": -0.44, "C9": -0.44}, "homo_lumo_gap_eV": {"r²SCAN+rVV10": 2.45, "HSE06-D3(BJ)": 2.77}, "positions_Å": "Ca1 9.88 7.12 7.96; C2 11.46 8.80 8.35; C3 11.67 8.70 6.83; H4 11.12 9.81 8.60; H5 12.41 8.65 8.87; H6 10.74 8.88 6.27; H7 12.40 9.39 6.38; H8 12.03 7.69 6.52; C9 7.60 7.58 7.67; C10 7.53 7.23 9.16; H11 6.90 6.95 7.11; H12 7.29 8.62 7.52; H13 8.24 7.83 9.77; H14 7.78 6.17 9.36; H15 6.57 7.38 9.66"}, {"state": "CaF₂", "formula": "CaF₂", "bonded_neighbours_Å": {"Ca1": "F3 1.98, F2 1.98"}, "bader_charges_e": {"Ca1": 1.65, "F3": -0.82}}, {"state": "Zn(C₂H₅)₂", "formula": "ZnC₄H₁₀", "bonded_neighbours_Å": {"Zn1": "C2 1.93, C9 1.93"}, "bader_charges_e": {"Zn1": 0.78, "C9": -0.31}}, {"state": "ZnF(C₂H₅)", "formula": "ZnC₂H₅F", "bonded_neighbours_Å": {"Zn1": "F2 1.74, C3 1.90"}, "bader_charges_e": {"Zn1": 0.99, "F2": -0.72, "C3": -0.27}}]}, "run_times": ["r²SCAN+rVV10 relaxation in our DFT code, with the learned potential PET-MAD choosing the steps, 15 runs (105 to 120 atoms): 29 to 154 s each on 16 vCPUs (AMD EPYC, Intel Xeon).", "r²SCAN+rVV10 single point in our DFT code, with a search for lower electronic states, 15 runs (105 to 120 atoms): 48 to 226 s each on 16 vCPUs (AMD EPYC, AMD EPYC 9755, Intel Xeon).", "search for low forms with the learned potential PET-MAD and D3(BJ), 7 runs (105 to 120 atoms): 1,204 to 3,940 s each on 16 vCPUs (AMD EPYC, Intel Xeon).", "search for low forms with the learned potential PET-MAD and D3(BJ) (108 atoms): 2,636 s on 32 vCPUs (AMD EPYC).", "rev-vdW-DF2 single point in our DFT code, with a search for lower electronic states, 5 runs (105 to 120 atoms): 33 to 99 s each on 16 vCPUs (AMD EPYC, AMD EPYC 9755).", "RPBE single point in our DFT code, with a search for lower electronic states, 5 runs (105 to 120 atoms): 28 to 120 s each on 16 vCPUs (AMD EPYC, Intel Xeon, Intel Xeon 6975P-C).", "HSE06-D3(BJ) single point in our DFT code, with a search for lower electronic states, 2 runs (108 to 114 atoms): 13 to 18 s each on one H100.", "ωB97M-V single point in our DFT code, with a search for lower electronic states, 3 runs (105 to 108 atoms): 31 to 35 s each on one H200.", "ωB97M-V single point in our DFT code, with a search for lower electronic states (114 atoms): 45 s on one H100.", "HSE06-D3(BJ) single point in our DFT code, with a search for lower electronic states (120 atoms): 468 s on 16 vCPUs (Intel Xeon 6975P-C).", "ωB97M-V single point in our DFT code, with a search for lower electronic states (120 atoms): 1,785 s on 16 vCPUs (AMD EPYC 9755).", "search for a molecule's low forms with the learned potential OrbMol-v2, 6 runs (2 to 15 atoms): 8 to 64 s each on 8 vCPUs (AMD EPYC, Intel Xeon).", "r²SCAN+rVV10 relaxation of a molecule in our DFT code, with the learned potential OrbMol-v2 choosing the steps, 7 runs (2 to 15 atoms): 12 to 97 s each on 16 vCPUs (AMD EPYC, Intel Xeon).", "r²SCAN+rVV10 single point of a molecule in our DFT code, with a search for lower electronic states, 7 runs (2 to 15 atoms): 32 to 84 s each on 8 vCPUs (AMD EPYC, AMD EPYC 9755).", "rev-vdW-DF2 single point of a molecule in our DFT code, with a search for lower electronic states, 6 runs (2 to 15 atoms): 18 to 36 s each on 8 vCPUs (AMD EPYC).", "RPBE single point of a molecule in our DFT code, with a search for lower electronic states, 6 runs (2 to 15 atoms): 9 to 25 s each on 8 vCPUs (AMD EPYC, AMD EPYC 9755).", "HSE06-D3(BJ) single point of a molecule in our DFT code, with a search for lower electronic states, 3 runs (2 to 8 atoms): 19 to 27 s each on 8 vCPUs (AMD EPYC).", "ωB97M-V single point of a molecule in our DFT code, with a search for lower electronic states, 3 runs (2 to 8 atoms): 57 to 66 s each on 8 vCPUs (AMD EPYC).", "HSE06-D3(BJ) single point in our DFT code, with a search for lower electronic states, 2 runs (105 atoms): 15 to 19 s each on one H200.", "HSE06-D3(BJ) single point of a molecule in our DFT code, with a search for lower electronic states (15 atoms): 10 s on one H100.", "ωB97M-V single point of a molecule in our DFT code, with a search for lower electronic states (15 atoms): 18 s on one H100.", "HSE06-D3(BJ) single point of a molecule in our DFT code, with a search for lower electronic states, 2 runs (9 to 15 atoms): 10 to 13 s each on one H200.", "ωB97M-V single point of a molecule in our DFT code, with a search for lower electronic states, 2 runs (9 to 15 atoms): 15 to 20 s each on one H200.", "r²SCAN+rVV10 single point of the bulk crystal in our DFT code, with a search for lower electronic states (3 atoms): 4 s on 16 vCPUs (AMD EPYC).", "rev-vdW-DF2 single point of the bulk crystal in our DFT code, with a search for lower electronic states (3 atoms): 3 s on 16 vCPUs (AMD EPYC).", "RPBE single point of the bulk crystal in our DFT code, with a search for lower electronic states (3 atoms): 4 s on 16 vCPUs (AMD EPYC).", "HSE06-D3(BJ) single point of the bulk crystal in our DFT code, with a search for lower electronic states (3 atoms): 34 s on 16 vCPUs (AMD EPYC).", "ωB97M-V single point of the bulk crystal in our DFT code, with a search for lower electronic states (3 atoms): 17 s on one H200."]}